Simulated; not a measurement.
{"material": "R-3m Bi(0001) on Fm-3m Cu(111)", "family": "joints between two conductors", "design": {"substrate": "Cu", "film": "Bi", "fit": 1}, "method": "One abrupt interface between two stoichiometric slabs in vacuum, at 0 K, with the film strained to the substrate. Indices are on the axes of each space group's standard setting. Each crystal was relaxed beforehand in r²SCAN+rVV10 in VASP. The learned potential PET-MAD ranked its faces and endings, and with D3 chose the arrangement, and but for magnetic metals and some other magnets set the film's thinning and inner displacements and each slab's far face, which DFT holds as they are. r²SCAN+rVV10 in our DFT code (PAW, 480 eV, dipole correction) relaxed up to 6 Å on each side of the interface, and the same atoms of each slab alone, for up to three pairs of endings. The values are those of the pair with the highest work of separation less the cost of its two cuts, which is the potential's less what the bare slabs gain in DFT.", "check_against_measurements": {"summary": "The works were compared with published values for 30 pairs. The 6 pairs of solid elements, whose values rest on estimated surface energies, were 0.27 J/m² off (root mean square), but the 24 of a metal on a carbide, nitride or boride, mostly measured as liquid drops and then raised by 28% (the median by which the solid metals' calculated surface energies exceed their liquids' measured surface tensions), were 1.3 J/m² too high on average, and their differences hardly beat predicting none (1.15 against 1.26 J/m²). The work functions of 41 faces, nearly all of elements, were 0.31 eV off, and 0.11 eV too low on average. Works between other compounds, and the distance, are unchecked. About a fifth of the library was added after this comparison: most of its magnets, ordered alloys and semimetals, every crystal of over 24 atoms, and those with Pr, Nd or a noble gas.", "properties": {"work of separation": {"bar": "missed, with an error in a change of 1.18 J/m², against a bar of 0.45 and 1.44 for predicting no change", "least_change_taken_as_resolved": "1.45 J/m²"}, "contact potential": {"bar": "missed, with an error in a change of 0.41 eV, against a bar of 0.30 and 0.82 for predicting no change", "least_change_taken_as_resolved": "0.45 eV"}}}, "warnings": ["Nothing tests how far the two crystals would react in time, or whether this interface could be grown. Other faces, endings or oxygen contents can give very different values."], "caution": "Some of these results are doubtful; see the notes after them.", "substrate": {"formula": "Cu", "space_group": "Fm-3m", "lattice_lengths_A": [3.569, 3.569, 3.569], "face": "(111)", "cells_in_the_ending": 1, "outer_planes_before_relaxing": "Cu, Cu at 2.1 Å", "bare_work_function_eV": 4.93}, "film": {"formula": "Bi", "space_group": "R-3m", "lattice_lengths_A": [4.524, 4.524, 12.052], "face": "(0001)", "cells_in_the_ending": 1, "outer_planes_before_relaxing": "Bi, Bi at 1.6 Å", "note": "The lattice lengths are the unstrained crystal's, and the bare levels the strained film's.", "bare_work_function_eV": 4.16}, "fit": "4 cells of Bi(0001) on 13 of Cu(111), with [2-1-10] along [3-41], in 71.7 Å² and 102 atoms; the film is strained by +0.6% and +0.6% in the plane and −0.6% along its normal", "values": {"work_of_separation_J_per_m2": 1.23, "shortest_distance_across_A": 2.62, "contact_potential_eV": -0.77}, "standard_errors": {}, "definitions": {"work_of_separation_J_per_m2": "The energy to part the interface into two relaxed slabs, with the film still strained.", "shortest_distance_across_A": "The shortest distance between an atom of the substrate and one of the film.", "contact_potential_eV": "The film's work function less the substrate's, on the bare faces that join."}, "search": ["the learned potential PET-MAD, with D3's dispersion, relaxed 32 placings, and has a work of separation of 1.30 J/m² for this one", "Bi ends, before relaxing and in one cell of its face, in Bi, Bi at 1.6 Å"], "other_endings": [], "bonding": "shortest distance across 2.62 Å (Bi–Cu, the film's atom first); contacts within 1.17 times their covalent radii and 0.7 Å of both atoms' shortest: Bi–Cu 16.7 per nm² at 2.62–3.13 Å", "structure": {"cell_A": [[-2.524, 8.743, 0.0], [-6.31, -6.557, 0.0], [0.0, 0.0, 35.84]], "symbols": "Cu Cu Cu Cu Cu Cu Cu Cu Cu Cu Cu Cu Cu Cu Cu Cu Cu Cu Cu Cu Cu Cu Cu Cu Cu Cu Cu Cu Cu Cu Cu Cu Cu Cu Cu Cu Cu Cu Cu Cu Cu Cu Cu Cu Cu Cu Cu Cu Cu Cu Cu Cu Cu Cu Cu Cu Cu Cu Cu Cu Cu Cu Cu Cu Cu Cu Cu Cu Cu Cu Cu Cu Cu Cu Cu Cu Cu Cu Bi Bi Bi Bi Bi Bi Bi Bi Bi Bi Bi Bi Bi Bi Bi Bi Bi Bi Bi Bi Bi Bi Bi Bi", "substrate_atoms": 78, "positions_from_the_learned_potential_A": [[-3.79, -3.65, 6.81], [-5.05, -2.92, 8.84], [-5.04, -4.37, 10.87], [-3.78, -3.64, 12.91], [-5.04, -2.9, 14.94], [-5.03, -4.37, 16.92], [-5.05, -1.46, 6.81], [-6.31, -0.73, 8.84], [-6.3, -2.18, 10.87], [-5.04, -1.45, 12.9], [-6.31, -0.73, 14.94], [-6.31, -2.18, 16.99], [-6.31, 0.72, 6.81], [-7.57, 1.45, 8.84], [-7.57, 0.0, 10.87], [-6.3, 0.73, 12.92], [-7.57, 1.47, 14.94], [-7.59, -0.0, 16.93], [-2.52, -1.46, 6.81], [-3.79, -0.73, 8.84], [-3.78, -2.18, 10.87], [-2.52, -1.46, 12.91], [-3.8, -0.73, 14.94], [-3.79, -2.17, 17.0], [-3.79, 0.72, 6.81], [-5.05, 1.45, 8.84], [-5.04, 0.0, 10.87], [-3.78, 0.73, 12.91], [-5.04, 1.46, 14.95], [-5.05, 0.0, 17.0], [-5.05, 2.91, 6.81], [-6.31, 3.64, 8.84], [-6.3, 2.19, 10.87], [-5.04, 2.92, 12.91], [-6.3, 3.64, 14.94], [-6.31, 2.19, 16.99], [-1.26, 0.72, 6.81], [-2.52, 1.45, 8.84], [-2.52, 0.0, 10.87], [-1.26, 0.73, 12.9], [-2.52, 1.47, 14.94], [-2.53, 0.02, 16.92], [-2.52, 2.91, 6.81], [-3.79, 3.64, 8.84], [-3.78, 2.19, 10.87], [-2.52, 2.92, 12.91], [-3.78, 3.65, 14.92], [-3.78, 2.19, 16.98], [-3.79, 5.1, 6.81], [-5.05, 5.82, 8.84], [-5.04, 4.37, 10.87], [-3.79, 5.11, 12.91], [-5.05, 5.83, 14.96], [-5.05, 4.38, 16.98], [-7.57, 2.91, 6.81], [-6.31, -5.11, 8.84], [-8.83, 2.19, 10.87], [-7.57, 2.92, 12.9], [-6.31, -5.1, 14.93], [-0.0, 0.01, 17.0], [-6.31, -3.65, 6.81], [-1.26, 3.64, 8.84], [-1.26, 2.19, 10.87], [-6.31, -3.64, 12.91], [-1.26, 3.65, 14.95], [-1.26, 2.19, 16.99], [-7.57, -1.46, 6.81], [-2.52, 5.82, 8.84], [-2.52, 4.37, 10.87], [-7.57, -1.45, 12.91], [-2.53, 5.83, 14.94], [-2.52, 4.38, 16.97], [-2.52, 7.28, 6.81], [-1.26, -0.73, 8.84], [-3.78, 6.56, 10.87], [-2.52, 7.29, 12.91], [-1.25, -0.73, 14.94], [-3.79, 6.57, 16.99], [-1.8, 1.87, 29.03], [-7.48, -2.14, 27.44], [-5.58, -3.96, 24.9], [-1.79, 1.87, 23.31], [-5.62, 5.46, 21.04], [-5.67, -3.91, 19.42], [-6.22, 2.96, 29.03], [-5.59, 5.51, 27.44], [-3.68, 3.69, 24.9], [-6.21, 2.95, 23.31], [-7.5, -2.06, 21.04], [-3.69, 3.69, 19.38], [-3.06, 6.24, 29.03], [-8.74, 2.24, 27.44], [-6.84, 0.41, 24.9], [-3.06, 6.24, 23.31], [-4.24, 1.13, 21.04], [-6.76, 0.47, 19.4], [-4.95, -1.41, 29.03], [-4.33, 1.14, 27.44], [-2.42, -0.68, 24.9], [-4.95, -1.41, 23.3], [-8.71, 2.24, 21.02], [-2.39, -0.77, 19.42]], "relaxed_positions_A": [[-3.79, -3.65, 6.81], [-5.05, -2.92, 8.84], [-5.04, -4.37, 10.87], [-3.79, -3.63, 12.92], [-5.06, -2.88, 14.97], [-5.03, -4.35, 16.95], [-5.05, -1.46, 6.81], [-6.31, -0.73, 8.84], [-6.3, -2.18, 10.87], [-5.06, -1.44, 12.92], [-6.32, -0.7, 14.97], [-6.3, -2.15, 17.04], [-6.31, 0.72, 6.81], [-7.57, 1.45, 8.84], [-7.57, 0.0, 10.87], [-6.32, 0.74, 12.93], [-7.59, 1.49, 14.97], [-7.6, 0.02, 16.97], [-2.52, -1.46, 6.81], [-3.79, -0.73, 8.84], [-3.78, -2.18, 10.87], [-2.53, -1.45, 12.93], [-3.81, -0.7, 14.97], [-3.79, -2.14, 17.04], [-3.79, 0.72, 6.81], [-5.05, 1.45, 8.84], [-5.04, 0.0, 10.87], [-3.79, 0.74, 12.92], [-5.06, 1.48, 14.99], [-5.06, 0.03, 17.04], [-5.05, 2.91, 6.81], [-6.31, 3.64, 8.84], [-6.3, 2.19, 10.87], [-5.06, 2.92, 12.93], [-6.32, 3.67, 14.97], [-6.31, 2.22, 17.03], [-1.26, 0.72, 6.81], [-2.52, 1.45, 8.84], [-2.52, 0.0, 10.87], [-1.27, 0.74, 12.92], [-2.54, 1.5, 14.97], [-2.53, 0.06, 16.96], [-2.52, 2.91, 6.81], [-3.79, 3.64, 8.84], [-3.78, 2.19, 10.87], [-2.53, 2.93, 12.92], [-3.8, 3.67, 14.95], [-3.78, 2.22, 17.02], [-3.79, 5.1, 6.81], [-5.05, 5.82, 8.84], [-5.04, 4.37, 10.87], [-3.8, 5.12, 12.92], [-5.07, 5.86, 14.99], [-5.06, 4.4, 17.02], [-7.57, 2.91, 6.81], [-6.31, -5.11, 8.84], [-8.83, 2.19, 10.87], [-7.58, 2.93, 12.92], [-6.33, -5.08, 14.96], [-0.01, 0.03, 17.03], [-6.31, -3.65, 6.81], [-1.26, 3.64, 8.84], [-1.26, 2.19, 10.87], [-6.32, -3.63, 12.93], [-1.27, 3.68, 14.99], [-1.26, 2.23, 17.03], [-7.57, -1.46, 6.81], [-2.52, 5.82, 8.84], [-2.52, 4.37, 10.87], [-7.58, -1.45, 12.92], [-2.55, 5.86, 14.97], [-2.52, 4.41, 17.01], [-2.52, 7.28, 6.81], [-1.26, -0.73, 8.84], [-3.78, 6.56, 10.87], [-2.53, 7.3, 12.92], [-1.27, -0.7, 14.96], [-3.79, 6.6, 17.03], [-1.8, 1.87, 29.14], [-7.48, -2.13, 27.55], [-5.58, -3.96, 25.01], [-1.78, 1.91, 23.38], [-5.62, 5.44, 21.1], [-5.65, -3.9, 19.46], [-6.22, 2.96, 29.14], [-5.59, 5.52, 27.55], [-3.69, 3.69, 25.01], [-6.2, 2.99, 23.39], [-7.52, -2.1, 21.1], [-3.7, 3.69, 19.42], [-3.06, 6.24, 29.14], [-8.75, 2.24, 27.55], [-6.84, 0.41, 25.01], [-3.06, 6.28, 23.39], [-4.25, 1.09, 21.09], [-6.77, 0.48, 19.44], [-4.96, -1.41, 29.14], [-4.33, 1.14, 27.55], [-2.42, -0.68, 25.01], [-4.94, -1.38, 23.38], [-8.72, 2.22, 21.1], [-2.38, -0.76, 19.45]], "largest_force_eV_per_A": 0.01}, "notes_on_the_results": {"warnings": ["Bi has few states at its Fermi level, which its faces, strain or doping can therefore move, and it's calculated without spin–orbit coupling."]}, "run_times": ["structure search with the learned potential PET-MAD and D3 (102 atoms): 146 s on 16 vCPUs (AMD EPYC).", "r²SCAN+rVV10 relaxation of a slab in our DFT code, 3 runs (24 to 102 atoms): 30 to 166 s each on 16 vCPUs (AMD EPYC).", "r²SCAN+rVV10 single point of a slab in our DFT code, 2 runs (78 to 102 atoms): 222 to 660 s each on 60 vCPUs (Intel Xeon).", "r²SCAN+rVV10 single point of a slab in our DFT code (24 atoms): 64 s on 16 vCPUs (AMD EPYC)."]}